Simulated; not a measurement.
{"formula": "CoPdTe4", "space_group": "C2/m", "property": "relaxed structure and formation energy", "method": {"name": "r²SCAN+rVV10", "program": "dft", "known_error": "On layered crystals in our tests, it missed measured formation enthalpies by 0.08 eV per atom and volumes by 1.9% on average. Its competing phases and elements may have used any of our builds. Put on one zero, their energies agreed within 0.13 meV per atom in nine of ten, but about one magnetic run in fifty ended in another state."}, "notes": ["A learned potential took the relaxation's first steps, and DFT finished it. No distortion of lower symmetry was looked for, except any that an order of spins or orbitals brings, so the crystal may be unstable against one.", "The values with spin–orbit coupling rest on a further run, with no atom moved. All the others leave it out.", "The hull is built from a list of measured and predicted phases of these elements, in the same method. Most of those were relaxed by a learned potential and then loosely by DFT, which in a few left the potential's cell as it was.", "In our tests the cohesive energies of 22 transition metals missed by 0.4 eV per atom on average, and a compound carries its elements' errors in proportion.", "The states at the Fermi level are averaged over about 0.1 eV.", "A label such as Te1 counts that element's sites, in the structure's order."], "values": {"formation_energy_eV_per_atom": -0.263, "energy_above_hull_meV_per_atom": 10, "cohesive_energy_eV_per_atom": 3.5, "band_gap_eV": 0.0, "states_at_fermi_level_per_eV_per_atom": 0.31, "unenhanced_sommerfeld_coefficient_mJ_per_K2_per_mol_of_atoms": 0.72, "density_g_per_cm3": 7.94, "volume_Å3_per_atom": 23.57, "magnetic_order": "none", "formation_energy_with_spin_orbit_eV_per_atom": -0.26, "band_gap_with_spin_orbit_eV": 0.0, "states_at_fermi_level_with_spin_orbit_per_eV_per_atom": 0.3, "dimensions_of_bonding": 2, "is_polar": false, "nearest_neighbours_Å": {"Co–Te": 2.53, "Pd–Te": 2.68}, "neighbours": {"Co": "6 Te (2 at 2.53 and 4 at 2.57 Å) [CoTe₆ octahedron, angles 82 to 98°]", "Pd": "6 Te (4 at 2.68 and 2 at 2.70 Å) [PdTe₆ octahedron, angles 80 to 100°]", "Te1": "1 Co at 2.53 Å and 2 Pd at 2.68 Å", "Te2": "2 Co at 2.57 Å and 1 Pd at 2.70 Å"}, "shortest_distances_of_other_pairs_Å": {"Co–Co": 3.89, "Pd–Pd": 3.89, "Co–Pd": 3.94}, "lowest_mixture_of_other_formulas": [{"formula": "CoPd2Te6", "space_group": "P-31m", "share_of_atoms": 0.75, "formation_energy_eV_per_atom": -0.3, "structure_is_by_analogy": true}, {"formula": "CoTe2", "space_group": "Pnnm", "share_of_atoms": 0.25, "formation_energy_eV_per_atom": -0.192, "structure_is_from": "the Materials Project"}], "energy_above_that_mixture_meV_per_atom": 10}, "structure": {"cell": {"a": 12.611, "b": 3.889, "c": 6.853, "beta": 122.7}, "sites": [["Co", "2a", 0, 0, 0], ["Pd", "2d", 0, 0.5, 0.5], ["Te", "4i", 0.1263, 0, 0.8119], ["Te", "4i", 0.3775, 0, 0.7229]], "relaxed_in": "r²SCAN+rVV10", "before_relaxation": {"source": "a calculated one, made by putting other elements into a structure from the Materials Project or the Crystallography Open Database and relaxing it with the learned potential PET-OMat", "space_group": "C2/m", "cell": {"a": 12.766, "b": 3.903, "c": 6.98, "beta": 122.75}, "sites": [["Co", "2a", 0, 0, 0], ["Pd", "2d", 0, 0.5, 0.5], ["Te", "4i", 0.1247, 0, 0.8136], ["Te", "4i", 0.3798, 0, 0.7262]]}}, "notes_on_the_results": {"notes": ["Through its 6 Te, Co shares edges with 2 Co and 4 Pd. Through its 6 Te, Pd shares edges with 4 Co and 2 Pd.", "The strongest bonds, judged by their lengths, form layers, and the shortest contact between those is Te–Te at 3.39 Å.", "The formation energy is relative to ferromagnetic fcc Co (lower in r²SCAN+rVV10 than its usual form), fcc Pd (ferromagnetic in r²SCAN+rVV10, unlike the real metal; the moments lower that metal by about 10 meV per Pd atom) and trigonal Te.", "Another structure of this formula, one built by analogy with a form of NiCoTe₄, in space group P2/m, lies 2 meV per atom below the crystal, which counts as a tie, and has nearly the same volume.", "No lower state came from starting with parallel or opposed spins."]}, "run_times": {"relaxation_and_ground_state": ["r²SCAN+rVV10 single point, 9 runs (6 atoms): from 7 s (225 k-points, light settings) to 21 s (225 k-points, spin-polarised, light settings) on 4 vCPUs (AMD EPYC), summing to 2.0 min.", "r²SCAN+rVV10 single point, 11 runs (spin-polarised, light settings): from 8 s (6 atoms, 225 k-points) to 28 s (12 atoms, 120 k-points) on 16 vCPUs, summing to 3.2 min.", "r²SCAN+rVV10 relaxation, 2 runs (6 atoms): 21 s (288 k-points, 7 steps) and 56 s (675 k-points, 6 steps) on 4 vCPUs (Intel Xeon 6975P-C).", "r²SCAN+rVV10 single point with band energies (6 atoms, 320 k-points, bands at 482 k-points): 9 s on 16 vCPUs (AMD EPYC).", "r²SCAN+rVV10 single point with density of states (6 atoms, 135 k-points, 1,080-point k-mesh for the density of states): 17 s on 4 vCPUs (Intel Xeon 6975P-C).", "r²SCAN+rVV10+SOC single point with density of states (6 atoms, 135 k-points, 1,080-point k-mesh for the density of states): 17 s on 16 vCPUs (AMD EPYC).", "Together these used 72 vCPU-minutes."]}}